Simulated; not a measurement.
{"formula": "Nb3Se5Cl7", "space_group": "P2_1/m", "property": "an insulator's quasiparticle gap, with spin–orbit coupling", "method": {"name": "G₀W₀ with spin–orbit coupling, starting from the crystal as relaxed in r²SCAN+rVV10", "program": "dft", "run_in": "G₀W₀ with spin–orbit coupling", "as_run": ["G₀W₀ from r²SCAN, by the DFT code, on the structure that r²SCAN+rVV10 relaxed in the DFT code, with the screening's full dependence on frequency and without phonons. Each band edge is then moved as spin–orbit coupling moves it in r²SCAN."], "by_quantity": ["band gap, least direct gap: G₀W₀ from r²SCAN, plus r²SCAN's shift by spin–orbit coupling"], "in_general": "One step of many-body perturbation theory corrects the band edges, usually r²SCAN's. With elements beyond Ni, each then moves as spin–orbit coupling moves it in r²SCAN. Excitons and phonons are left out. On 23 heavy-atom crystals it missed measured gaps by 0.2 eV on average and 0.9 at worst, mostly too wide. Beyond those, CsF's was 0.8 too narrow. Copper's filled d levels make gaps about 1 eV too narrow, probably partly because our basis is incomplete. The DFT code calculates the quasiparticle levels, and r²SCAN's with and without the coupling. Our own scripts extrapolate the first in plane waves and k-points, interpolate them onto the crystal's denser bands, and add the coupling's effect.", "caveats": ["No parameter was fitted to measurement, but r²SCAN is G₀W₀'s usual start here because it came nearest to measured gaps in tests, which may have included this crystal."]}, "notes": ["G₀W₀ from r²SCAN, by the DFT code, on the structure that r²SCAN+rVV10 relaxed in the DFT code, with the screening's full dependence on frequency and without phonons. Each band edge is then moved as spin–orbit coupling moves it in r²SCAN."], "values": {"band_gap_by_G₀W₀_plus_r²SCAN's_shift_by_spin–orbit_coupling_in_eV": 2.24, "least_direct_gap_by_G₀W₀_plus_r²SCAN's_shift_by_spin–orbit_coupling_in_eV": 2.29, "excess_of_the_least_direct_gap_over_the_band_gap_by_G₀W₀_plus_r²SCAN's_shift_by_spin–orbit_coupling_in_eV": 0.04}, "structure": {"cell": {"a": 7.62, "b": 12.661, "c": 8.093, "beta": 106.88}, "sites": [["Nb", "2e", 0.0958, 0.25, 0.018], ["Nb", "4f", 0.4769, 0.1096, 0.4405], ["Se", "2e", 0.0719, 0.25, 0.7322], ["Se", "4f", 0.2112, 0.5298, 0.3728], ["Se", "4f", 0.3131, 0.026, 0.6548], ["Cl", "2e", 0.2103, 0.25, 0.3713], ["Cl", "2e", 0.5547, 0.25, 0.6833], ["Cl", "2e", 0.6754, 0.25, 0.3525], ["Cl", "4f", 0.1078, 0.6171, 0.9613], ["Cl", "4f", 0.3526, 0.1169, 0.0984]], "relaxed_in": "r²SCAN+rVV10", "starting_structure": "a measured one from the Crystallography Open Database"}, "notes_on_the_results": {"notes": ["Band gap in G₀W₀, with spin–orbit coupling: 2.24 eV, indirect, from the zone-boundary point k = (0.5, 0, −0.5) to the zone-boundary point k = (0, 0, 0.5). The least direct gap is 2.29 eV, at the zone-boundary point k = (0.5, 0, −0.5). Other k-points, in another valley or along a flat band, lie so near an edge in energy that whether the gap is direct is too close to tell. Taken at face value, the valence band is about as high at the zone-boundary point k = (0.5, 0, 0) as at the zone-boundary point k = (0.5, 0, −0.5), and the conduction band is 0.04 eV higher at Γ than at the zone-boundary point k = (0, 0, 0.5). Here k is in the reciprocal axes of the conventional cell. Without the coupling the band gap is 2.24 eV. The steps and the error that follow are of that gap.", "In r²SCAN without rVV10, G₀W₀'s two edge states lie 1.26 eV apart. With bare exact exchange in place of r²SCAN's exchange and correlation they would lie 8.2 eV apart, so screening takes back 5.9 eV. The quasiparticles' weights Z are 0.75 at the top and 0.73 at the bottom.", "Convergence: 8 k-points, with the screening and the empty bands cut off at 100 eV, give an unconverged 2.21 eV. Extrapolating the mesh, from 4 and 8 points, changes that by −0.02 eV. Extrapolating the basis, by runs with harder PAW files and cutoffs of up to 260 eV on a coarser mesh, and by a remainder that is fitted to higher cutoffs in small cells, changes it by +0.06 eV. The numerical error is about ±0.06 eV, mostly from the basis."], "on_the_method": {"caveats": ["The numerical error is about ±0.06 eV, mostly from the basis."], "uncertainty_of_the_calculation": {"band gap": "0.06 eV"}}}, "run_times": {"this_calculation": ["G₀W₀@r²SCAN quasiparticle energies with their ground state, 2 runs (30 atoms): 33 s (4 k-points, 1,865 bands, 100 eV screening cutoff) and 66 s (1 k-point, 3,764 bands, 165 eV screening cutoff) on 16 vCPUs (AMD EPYC).", "G₀W₀@r²SCAN quasiparticle energies with their ground state, 2 runs (30 atoms): 55 s (8 k-points, 1,865 bands, 100 eV screening cutoff) and 2.3 min (1 k-point, 7,281 bands, 260 eV screening cutoff) on 60 vCPUs (AMD EPYC).", "G₀W₀@r²SCAN quasiparticle energies with their ground state, 2 runs (30 atoms, 1 k-point): 38 s (1,865 bands, 100 eV screening cutoff) and 59 s (1,993 bands, 105 eV screening cutoff) on 4 vCPUs (AMD EPYC).", "r²SCAN+rVV10 single point with band energies, 2 runs (30 atoms, 12 k-points): 7 s (bands at 2 k-points) and 7 s (bands at 1 k-point) on 16 vCPUs (AMD EPYC).", "r²SCAN single point (30 atoms, 12 k-points): 20 s on 4 vCPUs (AMD EPYC).", "r²SCAN single point (30 atoms, 63 k-points): 11 s on 16 vCPUs (AMD EPYC).", "r²SCAN single point with band energies, 3 runs (30 atoms, 12 k-points): from 10 s (bands at 17 k-points) to 56 s (bands at 70 k-points) on 16 vCPUs, summing to 97 s.", "r²SCAN single point with band energies (30 atoms, 12 k-points, bands at 1 k-point): 17 s on 4 vCPUs (AMD EPYC).", "r²SCAN+SOC single point with band energies (30 atoms, 12 k-points, with a search for the band edges over many further k-points): 2.5 min on 16 vCPUs (Intel Xeon).", "Together these used 5.0 vCPU-hours."]}}